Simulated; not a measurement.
{"formula": "BaAu2Al4", "space_group": "Pnma", "property": "orbital make-up of the electronic states", "method": {"name": "r²SCAN, with Löwdin's projections of the states", "program": "our DFT code", "known_error": "In our tests on 61 crystals, our DFT code and VASP agreed within 0.05 eV on a centre and 1 point on a share nine times in ten, but another choice of orbitals often changes a share by 10 to 60% of itself, and typically moves a centre by 0.1 eV, or by 0.3 for an early metal's d and 0.7 for a metal's p."}, "notes": ["Our DFT code projects the states on free atoms' orbitals, made orthogonal by Löwdin's method, and our own script averages over energy, so counts and shares are approximate.", "A shell's centre is the mean energy of the middle 80% of its filled states, over all its element's atoms, and its marks are the means around their 10% and 90% points. Its count includes its share of the bonds, so a formally empty shell has one too.", "Energies are from the Fermi level, and states are counted down to −12 eV, or −17 for Ba 5p and Al 3p. A shell may have gaps between its marks, so its centre is a mean and needn't be a level. Weight in a distant band can pull a mark far out, and the centre too.", "Densities of states are of both spins, and are converged to about 5%, except beside narrow peaks and in dips. Those at the Fermi level are averaged over about 0.1 eV, so beside a steep edge they take in its tail.", "The rest of the states lies in shells that aren't named, such as most elements' outer s, or in no orbital, as between the atoms. Most metals' empty p shells aren't projected on, so their neighbours' counts and shares take in part of that weight.", "The empty d shell of Ba is projected on for the shares, and not for the counts.", "The d shell of Ba is wide enough to take in part of the neighbours' states, so its weight at the Fermi level can be too high.", "These states are calculated without spin–orbit coupling, which would split Au 5d and Ba 5p."], "structure": {"cell": {"a": 17.766, "b": 4.32, "c": 7.627}, "sites": [["Ba", "4c", 0.112, 0.25, 0.0069], ["Au", "4c", 0.2359, 0.25, 0.5332], ["Au", "4c", 0.4608, 0.25, 0.8316], ["Al", "4c", 0.0953, 0.25, 0.492], ["Al", "4c", 0.2997, 0.25, 0.2172], ["Al", "4c", 0.3075, 0.25, 0.8392], ["Al", "4c", 0.4567, 0.25, 0.1956]], "relaxed_in": "r²SCAN", "starting_structure": "a calculated one from the Alexandria database"}, "values": {"filled_shells": {"Ba 5p": {"electrons_per_atom": 5.9, "centre_eV": -13.52, "lower_mark_eV": -13.7, "upper_mark_eV": -12.4}, "Au 5d": {"electrons_per_atom": 9.5, "centre_eV": -5.82, "lower_mark_eV": -6.9, "upper_mark_eV": -4.4}, "Al 3p": {"electrons_per_atom": 2.4, "centre_eV": -3.55, "lower_mark_eV": -8.3, "upper_mark_eV": -0.6}}, "states_at_the_fermi_level_per_eV_per_atom": 0.3, "mean_states_per_eV_per_atom_in_ranges_from_the_fermi_level": {"−1.5 to 0 eV": 0.39, "−0.3 to 0 eV": 0.32, "0 to 0.3 eV": 0.27, "0 to 1.5 eV": 0.26}, "shares_at_the_fermi_level_percent": {"Al 3p": 55, "Ba 5d": 20, "Au 5d": 6, "the rest": 19}, "states_at_the_fermi_level_per_eV_per_atom_of_its_element": {"Ba 5d": 0.42, "Au 5d": 0.059, "Al 3p": 0.28}}, "ground_state": {"method": "r²SCAN", "program": "our DFT code", "energy_above_hull_meV_per_atom": 0, "magnetic_order": "none"}, "notes_on_the_results": {"notes": ["Within 1.5 eV of the Fermi level the density of states, per eV and atom and averaged over about 0.1 eV, is highest (0.48) at the lower end of that range. Within 1.5 eV of the Fermi level it is lowest (0.21) at +1.00 eV."]}, "run_times": {"this_property": ["Our DFT code, r²SCAN single point with density of states, 2 runs (28 atoms, 120 k-points, 540-point k-mesh for the density of states): 2.8 to 2.9 min each on 16 vCPUs (Intel Xeon).", "Of these, the runs added for the analysis of the shells (methods run: r²SCAN) used 47 vCPU-minutes.", "Of these, the runs added for the analysis of the Fermi level (methods run: r²SCAN) used 45 vCPU-minutes.", "A calculation may also rest on runs that weren't added for it."]}}